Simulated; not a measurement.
{"formula": "Mg6SeS5", "space_group": "C2/m", "property": "Raman spectrum", "method": {"name": "harmonic modes at Γ, from force constants, Born charges and Raman tensors by perturbation theory in r²SCAN, with Placzek's formula for a powder's areas at 532 nm and 300 K, off resonance", "program": "The DFT code, with our own scripts for the modes, their symmetries and their areas", "known_error": "In our tests on 40 insulators, half of 110 measured Raman lines were met within 1.4%, and nine in ten within 7%; the line of largest area was the one that is measured strongest in 8 of 10 crystals (whose spectra we took from memory), and no efficiency was set against a measured one."}, "notes": ["Strongest means of largest area. Widths aren't calculated, and a narrow line may stand taller.", "Only a few kinds of bond are examined in naming a mode's motion, so it may also stretch others.", "The remaining notes are on the crystal's structure and ground state.", "The gap in r²SCAN is typically 20 to 30% too narrow, by our tests."], "structure": {"cell": {"a": 6.43, "b": 11.138, "c": 6.428, "beta": 109.47}, "sites": [["Mg", "4i", 0.2568, 0, 0.7463], ["Mg", "8j", 0.245, 0.3293, 0.7475], ["Se", "2a", 0, 0, 0], ["S", "2d", 0, 0.5, 0.5], ["S", "4g", 0, 0.3336, 0], ["S", "4h", 0, 0.1667, 0.5]], "relaxed_in": "r²SCAN", "starting_structure": "a calculated one from the Alexandria database"}, "values": {"lines_allowed_by_symmetry": 15, "strongest_line_cm-1": 250, "strongest_line_percent_of_area": 41, "strongest_line_efficiency_1e-9_per_cm_per_sr": 6.9, "total_efficiency_1e-9_per_cm_per_sr": 17, "lines": [{"frequency_cm-1": 169, "symmetry": "Bg", "area_percent_of_strongest": 4, "kinetic_energy_and_motion": "Mg 63%, S 37%"}, {"frequency_cm-1": 179, "symmetry": "Bg", "area_percent_of_strongest": 4, "kinetic_energy_and_motion": "Mg 81%, S 19%"}, {"frequency_cm-1": 179, "symmetry": "Ag", "area_percent_of_strongest": 2, "kinetic_energy_and_motion": "Mg 89%"}, {"frequency_cm-1": 182, "symmetry": "Bg", "area_percent_of_strongest": 1, "kinetic_energy_and_motion": "Mg 78%, S 22%"}, {"frequency_cm-1": 193, "symmetry": "Bg", "area_percent_of_strongest": 10, "kinetic_energy_and_motion": "Mg 72%, S 28%"}, {"frequency_cm-1": 198, "symmetry": "Ag", "area_percent_of_strongest": 5, "kinetic_energy_and_motion": "Mg 93%"}, {"frequency_cm-1": 213, "symmetry": "Bg", "area_percent_of_strongest": 3, "kinetic_energy_and_motion": "S 79%, Mg 21%; stretches Mg–S"}, {"frequency_cm-1": 234, "symmetry": "Bg", "area_percent_of_strongest": 4, "kinetic_energy_and_motion": "Mg 52%, S 48%"}, {"frequency_cm-1": 250, "symmetry": "Ag", "area_percent_of_strongest": 100, "kinetic_energy_and_motion": "Mg 53%, S 47%"}, {"frequency_cm-1": 262, "symmetry": "Ag", "area_percent_of_strongest": 12, "kinetic_energy_and_motion": "S 61%, Mg 39%"}, {"frequency_cm-1": 266, "symmetry": "Ag", "area_percent_of_strongest": 24, "kinetic_energy_and_motion": "Mg 82%, S 18%; stretches Mg–S"}, {"frequency_cm-1": 271, "symmetry": "Bg", "area_percent_of_strongest": 15, "kinetic_energy_and_motion": "S 82%, Mg 18%; stretches Mg–S"}, {"frequency_cm-1": 284, "symmetry": "Ag", "area_percent_of_strongest": 7, "kinetic_energy_and_motion": "S 55%, Mg 45%; stretches Mg–S"}, {"frequency_cm-1": 288, "symmetry": "Bg", "area_percent_of_strongest": 16, "kinetic_energy_and_motion": "S 86%; stretches Mg–S"}, {"frequency_cm-1": 362, "symmetry": "Ag", "area_percent_of_strongest": 35, "kinetic_energy_and_motion": "Mg 100%"}], "optical_modes_by_where_symmetry_allows_them": {"Raman": "7Ag + 8Bg", "infrared": "7Au + 11Bu"}, "mean_electronic_permittivity": 5.04}, "ground_state": {"method": "r²SCAN", "program": "dft", "energy_above_hull_meV_per_atom": 9, "magnetic_order": "none"}, "notes_on_the_results": {"notes": ["In the vibration at 250 cm⁻¹, with the largest move of an atom taken as 0.1 Å, the first-order changes of length include −0.06 to +0.07 Å for Mg–S (2.57 to 2.64 Å long, and changing most at 2.63) and −0.06 to −0.03 Å for Mg–Se (2.68 Å long).", "For the three strongest lines, the sites with at least 15% of the kinetic energy are: Mg2 (49%) and S3 (46%) in the Ag line at 250 cm⁻¹; Mg2 (68%) and Mg1 (32%) in the Ag line at 362 cm⁻¹; Mg1 (60%) and Mg2 (21%) in the Ag line at 266 cm⁻¹. An element's sites are numbered in the structure's order.", "A separate calculation of its harmonic spectrum, by frozen waves, found no imaginary mode at its own wavevectors."]}, "run_times": {"this_property": ["r²SCAN DFPT Γ-point phonons, permittivity and Born charges with their ground state (12 atoms, 36 k-points, further k-points of its own for the field's response): 37 s on 16 vCPUs (AMD EPYC).", "r²SCAN DFPT Raman tensors and χ⁽²⁾ with their ground state (12 atoms, 3×3×3 k-mesh, 5×5×5 k-mesh for the density and further k-points of its own for the field's response): 2.9 min on 16 vCPUs (Intel Xeon).", "Together these used 56 vCPU-minutes."]}}